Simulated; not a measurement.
{"formula": "Ba5Sr", "space_group": "Cmmm", "property": "magnetic moments under pressure", "method": {"name": "r²SCAN, from cells of slightly less and more volume with the shape and atoms relaxed, at 0 K", "program": "dft", "known_error": "In our tests of r²SCAN on three strongly magnetic metals, the net moment's fall with pressure was within 12% of the measured one in two of them, but three times too small in YFe₂, and in 29 crystals whose d ln m/d ln V was 1 or more, another meta-GGA found no magnetic order in half, and typically differed by a factor of two in the rest."}, "caution": "Some of these results are doubtful; see the notes after them.", "values": {"log_moment_slope_with_log_volume": 0.61, "hydrostatic_bulk_modulus_GPa": 8.8}, "structure": {"cell": {"a": 7.202, "b": 21.827, "c": 4.945}, "sites": [["Ba", "2a", 0, 0, 0], ["Ba", "4i", 0, 0.3373, 0], ["Ba", "4j", 0, 0.1681, 0.5], ["Sr", "2c", 0.5, 0, 0.5]], "relaxed_in": "r²SCAN", "starting_structure": "a calculated one from the Alexandria database"}, "ground_state": {"method": "r²SCAN", "program": "dft", "energy_above_hull_meV_per_atom": 4, "magnetic_order": "antiferromagnetic", "kind_of_order_is_decided_in_this_method": false}, "notes_on_the_results": {"notes": ["With 2% less and more volume (steps of 0.02 in ln V), and the shape and atoms relaxed, in the same magnetic order, the pressure changes by +0.18 and −0.17 GPa, which is a bulk modulus of 8.8 GPa. Each 1% of volume changes a by 0.36%, b by 0.35% and c by 0.29%.", "The integral of the spin density's size, which is 0.61 μB per atom, changes by −1.31% when squeezed and by +1.11% when stretched, so d ln m/d ln V is 0.61.", "Its elastic constants didn't settle whether the structure is mechanically stable, and these results are for it with its symmetry kept.", "The remaining notes are on the crystal's structure and ground state.", "The magnetic order is undecided, since the runs disagree on how the lowest states rank. DFT often gives a metal weak moments that the real one lacks, so this one's may not be real.", "In its magnetic order, a distortion strains the crystal by up to 0.9% and shifts atoms by up to 0.06 Å, which is averaged out in the structure that is given."]}, "run_times": {"this_property": ["r²SCAN relaxation in a fixed cell, 9 runs (24 atoms, 64 k-points, spin-polarised): from 5.2 min (1 step) to 11 min (3 steps) on 16 vCPUs (AMD EPYC), summing to 70 min."]}}